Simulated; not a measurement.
{"formula": "ZnIn2S4", "space_group": "P-3m1", "property": "lattice thermal conductivity", "of": {"temperature_K": 600}, "method": {"name": "the phonons' Boltzmann equation with three-phonon, four-phonon and isotope scattering, and wave-like tunnelling between branches, on forces from r²SCAN+rVV10", "program": "The DFT code, phono3py 4.13 and FourPhonon 1.3, with our own scripts for the force constants", "known_error": "In our tests near 300 K, some in PBEsol, crystals that were too anharmonic for this method or had imaginary modes came out at 0.3 to 4 times the measured value."}, "notes": ["An element's sites are numbered in the order in which the structure lists them.", "Wavevectors q are in the reciprocal axes of the conventional cell.", "The remaining notes are on the crystal's structure and ground state.", "A real form can lie above another if it is made at high pressure or temperature. DFT can also misrank two forms, as r²SCAN puts rutile above anatase, and hcp Co above bcc."], "caution": "Some of these results are doubtful; see the notes after them.", "values": {"conductivity_W_per_m_K": null}, "structure": {"cell": {"a": 3.883, "c": 24.776}, "sites": [["Zn", "2d", "1/3", "2/3", 0.0421], ["In", "2c", 0, 0, 0.2316], ["In", "2d", "1/3", "2/3", 0.6068], ["S", "2d", "1/3", "2/3", 0.1835], ["S", "2d", "1/3", "2/3", 0.4388], ["S", "2d", "1/3", "2/3", 0.703], ["S", "2d", "1/3", "2/3", 0.9384]], "relaxed_in": "r²SCAN+rVV10", "starting_structure": "a measured one from the Crystallography Open Database"}, "ground_state": {"method": "r²SCAN+rVV10", "program": "dft", "energy_above_hull_meV_per_atom": 83, "magnetic_order": "none"}, "notes_on_the_results": {"notes": ["The conductivity isn't settled, since at 600 K the calculated widths of its phonons are on average 13.5% of their frequencies, and we trust this perturbation theory only up to 8%. The fitted force constants give no imaginary phonon.", "The solution itself came to 1.86 W/(m K), as a mean over directions. That and the figures below may be far off, and count as no values. In our tests, crystals that were too anharmonic mostly came out at 0.4 to 0.9 times their measured conductivities, but CuI at 4 times. The force constants were fitted to the forces in 86 randomly displaced supercells, with Born charges found by perturbation theory with r²SCAN.", "By direction, the solution came to 2.55 W/(m K) in the plane of a and b, and 0.46 along c. The lowest isn't settled, since much of it is tunnelling between modes, which this method overestimates across weakly bound layers or chains.", "The heat capacity is 1.75 MJ/(m³ K). In displacements as large as classical thermal motion's, the cubic forces are 28% of the harmonic ones. The strongest bonds set that figure, which says little of a loosely held atom. Over all the modes, most of which carry little heat, the phonons' widths are on average 13.5% of their frequencies. Four-phonon collisions make 21% of the scattering of those that carry the heat.", "Half of the heat is carried by phonons below 47 cm⁻¹, and nine tenths below 84, in a spectrum that reaches 395. Half is carried by free paths of over 13 nm, in modes that hold 1.6% of the heat capacity. Half is carried by phonons that are faster than 2.1 km/s, and half by those that live longer than 5.6 ps. These medians follow whichever modes still carry the heat, so more scattering can raise them.", "By frequency, in steps of 20 cm⁻¹ from zero, the shares of the heat are 13, 25, 25, 26, 6, 1 and 1%, with 4% above 140. By branch, counted from the lowest at each wavevector, the first 6 carry 8, 10, 5, 7, 7 and 9%, and the other 36 together 54%.", "These are the 8 modes with the largest shares of the heat on this mesh of 507 wavevectors, each with its number of equivalent wavevectors, its frequency, speed and lifetime, and their joint share: branch 9 at q = (1/13, 0, 0), ×6, 36 cm⁻¹, 4.1 km/s, 14 ps, 4.7%; branch 2 at q = (1/13, 0, 0), ×6, 19 cm⁻¹, 2.4 km/s, 33 ps, 3.5%; branch 2 at q = (1/13, 0, 1/3), ×6, 21 cm⁻¹, 2.2 km/s, 38 ps, 3.1%; branch 13 at q = (1/13, 0, 0), ×6, 47 cm⁻¹, 4.3 km/s, 11 ps, 2.1%; branch 1 at q = (1/13, 0, 0), ×6, 10 cm⁻¹, 1.6 km/s, 34 ps, 1.9%; branch 13 at q = (1/13, 1/13, 1/3), ×12, 71 cm⁻¹, 4.0 km/s, 5.6 ps, 1.9%; branch 9 at q = (0, 1/13, 1/3), ×6, 37 cm⁻¹, 3.6 km/s, 8.6 ps, 1.7%; branch 13 at q = (0, 1/13, 1/3), ×6, 47 cm⁻¹, 4.2 km/s, 8.8 ps, 1.6%. The modes nearest Γ also stand for the longer waves that the mesh misses, so their shares, and those of the lowest frequencies, depend on the mesh. The four-phonon rates are sampled at random, so the lifetime and share of a mode that is scattered mostly that way can be far off.", "It would be 31% higher without four-phonon scattering, the same with one isotope of each element, and 3% lower by relaxation times, which treat every collision as resisting the flow. Tunnelling between modes gives 9% of it, or 0.17 W/(m K), which is left out of the shares of the heat above. Our own correction for the longest sound waves, which phono3py's mesh samples poorly, gives 9% of the conductivity. In grains of 100 nm, whose walls scatter every phonon, it is 1.52 W/(m K), or 82% as much. That includes 0.17 W/(m K) of tunnelling, which was calculated again with the walls' scattering added to the modes' widths. Of the heat in those grains, tunnelling aside, half is carried below 56 cm⁻¹ and nine tenths below 89, and the lowest three branches carry 18%. Tunnelling isn't calculated again for the mean values without four-phonon scattering and with one isotope of each element, but is held at 0.17 W/(m K).", "By the fitted force constants, the lowest optical mode at Γ is 17 cm⁻¹, moving the atoms mostly perpendicular to c, with 47% of its kinetic energy on In (44% on In2), 27% on Zn and 25% on S (13% on S4 and 11% on S2); and the lowest mode of the waves that double the cell, at A, is 9 cm⁻¹, moving the atoms mostly perpendicular to c, with 37% of its kinetic energy on In (33% on In1), 32% on S (15% on S4) and 30% on Zn. Under 40 cm⁻¹ the fit can be off by tens of cm⁻¹, and can hide a weak instability. A mode can be low because its atoms are heavy, so these shares needn't show which atom is held most loosely.", "At 600 K its phonons are strongly damped. Heat then also shifts their frequencies, which is left out, and can change the value by a third or more.", "In its harmonic spectrum, by frozen waves, a mode at Γ or on the zone's boundary is too soft, beside the calculation's noise, to be sure of its frequency or that it's real.", "The remaining notes are on the crystal's structure and ground state.", "The crystal's relaxation moved far from the starting structure.", "The crystal lies 83 meV per atom above another structure of this formula, one from the Materials Project in space group Fd-3m.", "At its size, the gap in r²SCAN+rVV10 is typically 20 to 40% too narrow, by our tests, and can be under half the real one."]}, "run_times": {"this_property": ["Drawing of randomly displaced supercells: 2 s on 4 vCPUs (Intel Xeon).", "r²SCAN+rVV10 single point, 90 runs: from 6 s to 31 s (both of those: 42 atoms, 9 k-points) on 16 vCPUs, summing to 20 min.", "r²SCAN DFPT permittivity and Born charges with their ground state (14 atoms, 144 k-points, 441-point k-mesh for the density and further k-points of its own for the field's response): 2.5 min on 16 vCPUs (Intel Xeon).", "phono3py and FourPhonon, phonon Boltzmann transport with three-phonon scattering and randomly sampled four-phonon processes, after a fit of force constants to given forces (14 atoms, 507 three-phonon q-points): 3.8 min on 16 vCPUs (AMD EPYC).", "Together these used 7.1 vCPU-hours."]}}